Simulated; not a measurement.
{"formula": "MgAl2Se4", "space_group": "P-42m", "property": "relaxed structure and formation energy", "method": {"name": "r²SCAN+rVV10", "program": "dft"}, "notes": ["A learned potential took the relaxation's first steps, and DFT finished it. No distortion of lower symmetry was looked for, except any that an order of spins or orbitals brings, so the crystal may be unstable against one.", "The hull is built from a list of measured and predicted phases of these elements, in the same method. Most of those were relaxed by a learned potential and then loosely by DFT, which in a few left the potential's cell as it was.", "The formation energy is relative to hcp Mg, fcc Al and trigonal Se.", "The gap in r²SCAN+rVV10 is typically 20 to 30% too narrow, by our tests."], "caution": "Some of these results are doubtful; see the notes after them.", "values": {"formation_energy_eV_per_atom": -1.134, "energy_above_hull_meV_per_atom": 18, "cohesive_energy_eV_per_atom": 4.01, "band_gap_eV": 2.7, "gap_is_direct": false, "least_direct_gap_eV": 2.84, "density_g_per_cm3": 3.75, "volume_Å3_per_atom": 24.92, "magnetic_order": "none", "dimensions_of_bonding": 3, "is_polar": false, "nearest_neighbours_Å": {"Al–Se": 2.41, "Mg–Se": 2.55}, "neighbours": {"Mg": "4 Se at 2.55 Å [MgSe₄ tetrahedron]", "Al": "4 Se at 2.41 Å [AlSe₄ tetrahedron, angles 105 to 117°]", "Se": "2 Al at 2.41 Å and 1 Mg at 2.55 Å"}, "shortest_distances_of_other_pairs_Å": {"Al–Al": 3.85}, "lowest_mixture_of_other_formulas": [{"formula": "Al2Se3", "space_group": "Pnma", "share_of_atoms": 0.714, "formation_energy_eV_per_atom": -0.996, "structure_is_by_analogy": true}, {"formula": "MgSe", "space_group": "Fm-3m", "share_of_atoms": 0.286, "formation_energy_eV_per_atom": -1.473, "structure_is_from": "the Materials Project"}], "energy_above_that_mixture_meV_per_atom": -2}, "structure": {"cell": {"a": 5.445, "c": 5.884}, "sites": [["Mg", "1a", 0, 0, 0], ["Al", "2f", 0.5, 0, 0.5], ["Se", "4n", 0.2681, 0.2681, 0.2553]], "relaxed_in": "r²SCAN+rVV10", "before_relaxation": {"source": "a calculated one from the Alexandria database", "space_group": "P-42m", "cell": {"a": 5.504, "c": 5.988}, "sites": [["Mg", "1a", 0, 0, 0], ["Al", "2f", 0.5, 0, 0.5], ["Se", "4n", 0.268, 0.268, 0.2566]]}}, "notes_on_the_results": {"notes": ["Through its 4 Se, Mg shares corners with 8 Al. Through its 4 Se, Al shares corners with 4 Mg and 4 Al (Al–Se–Al 106°).", "The crystal lies 18 meV per atom above another structure of this formula, one built by analogy with a form of ZnAl₂Se₄, in space group I-4. That structure has a formation energy of −1.151 eV per atom and 25.0 Å³ per atom, and is listed with 7 atoms in its primitive cell. On its own mesh of k-points, that structure's gap is 3.4 eV in r²SCAN+rVV10.", "The Al₂Se₃ in the mixture lies 5 meV per atom below a measured form, which is in space group Cc (COD 2310488).", "No moments survive from a start with parallel spins.", "The band gap is indirect, from A to Γ. The least direct gap lies at Γ."], "on_the_method": {"known_error": "On compounds with a large volume per atom in our tests, it missed measured formation enthalpies by 0.06 eV per atom and volumes by 1.7% on average. Its competing phases and elements may have used any of our builds. Put on one zero, their energies agreed within 0.13 meV per atom in nine of ten, but about one magnetic run in fifty ended in another state."}}, "run_times": {"relaxation_and_ground_state": ["The learned potential PET-MAD, first guess at the structure, which DFT may not use (7 atoms): 11 s on 4 vCPUs (Intel Xeon).", "r²SCAN+rVV10 single point, 2 runs (7 atoms): 10 s (250 k-points) and 11 s (54 k-points, spin-polarised) on 4 vCPUs (AMD EPYC).", "r²SCAN+rVV10 relaxation (7 atoms, 54 k-points, 6 steps): 12 s on 4 vCPUs (AMD EPYC).", "r²SCAN+rVV10 single point with band energies, 2 runs (7 atoms, 54 k-points): 6 s (bands at 6 k-points) and 12 s (bands at 42 k-points) on 4 vCPUs (AMD EPYC).", "Together these used 4.1 vCPU-minutes."]}}